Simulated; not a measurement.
{"formula": "Ni2MnFe3(PO4)6", "space_group": "R3", "property": "band gap", "method": {"name": "HSE06, without phonons or spin–orbit coupling", "program": "dft", "known_error": "In our tests HSE06 and r²SCAN disagreed on which magnets are half-metals, as on Co₂MnSi and Co₂FeSi, and we have no test of one spin's gap against measurement."}, "notes": ["HSE06 exaggerates a metal's splitting of the spins, and can make a half-metal of one that really has no such gap, or no moments.", "The calculation keeps the crystal's symmetry, so it could miss a gap that needs orbitals or charges to order, or atoms to pair.", "The remaining notes are on the crystal's structure and ground state.", "A non-collinear magnetic order, of which none was calculated, may be lower.", "r²SCAN+U can choose the wrong magnetic order, or give one to a crystal that really has none."], "caution": "The crystal's structure or ground state is in some doubt; see the notes after the results.", "structure": {"cell": {"a": 8.494, "c": 20.308}, "sites": [["Ni", "3a", 0, 0, -0.0004], ["Ni", "3a", 0, 0, 0.4993], ["Mn", "3a", 0, 0, 0.6416], ["Fe", "3a", 0, 0, 0.1434], ["Fe", "3a", 0, 0, 0.3572], ["Fe", "3a", 0, 0, 0.8561], ["P", "9b", 0.002, 0.293, 0.7491], ["P", "9b", 0.0015, 0.7038, 0.2513], ["O", "9b", 0.0024, 0.8018, 0.189], ["O", "9b", 0.0028, 0.8029, 0.3132], ["O", "9b", 0.0184, 0.2039, 0.8113], ["O", "9b", 0.0089, 0.831, 0.9255], ["O", "9b", 0.0238, 0.1874, 0.4256], ["O", "9b", 0.1478, 0.4746, 0.3539], ["O", "9b", 0.168, 0.484, 0.739], ["O", "9b", 0.1743, 0.6832, 0.244]], "relaxed_in": "r²SCAN+U (U = 2.4 eV on Ni, 1.7 eV on Mn and 2.5 eV on Fe)", "starting_structure": "a calculated one from the Materials Project"}, "values": {"band_gap_eV": 0.0, "gap_of_one_spin_eV": 3.54, "sizes_of_the_largest_moments_within_atomic_spheres_μB": {"Fe": 4.04, "Mn": 2.58, "Ni": 1.78}}, "ground_state": {"method": "r²SCAN+U", "program": "dft", "energy_above_hull_meV_per_atom": 45, "band_gap_eV": 0.0, "magnetic_order": "ferromagnetic", "kind_of_order_is_decided_in_this_method": false}, "notes_on_the_results": {"notes": ["It is a half-metal in HSE06: the minority spin has a gap of 3.54 eV, with the Fermi level about 0.2 eV above the gap's lower edge.", "In r²SCAN+U it isn't a half-metal.", "The remaining notes are on the crystal's structure and ground state.", "The magnetic order is undecided, since the lowest states are too close to rank with confidence.", "The ground state's Fermi level lies about 0.1 eV below a gap of about 1.7 eV, with 1 hole between them for every 36 atoms. A functional without exact exchange, or a high symmetry, can spread out a carrier that the real crystal traps.", "The crystal comes out as a metal with its U, which suits insulators: a U favours moments, and an order of charges or orbitals that would open a gap can be missed."]}, "run_times": {"this_property": ["HSE06 single point with band energies, 2 runs (36 atoms, 50 k-points, bands at 4 k-points, spin-polarised): 3.0 to 3.9 min each on 32 vCPUs.", "PBEsol+U single point, 6 runs (36 atoms, 9 k-points, spin-polarised): 17 to 28 s each on 4 vCPUs (AMD EPYC), summing to 2.4 min.", "PBEsol+U search for the lowest filling of the orbitals (36 atoms, 9 k-points, spin-polarised, light settings): 3.1 min on 4 vCPUs (AMD EPYC).", "Together these used 4.1 vCPU-hours."]}}